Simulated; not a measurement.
{"formula": "Mg6GeO8", "space_group": "Fm-3m", "property": "point defect", "of": {"defect": "interstitial Ge"}, "method": {"name": "DD-RSH-CAM supercell at one k-point, with the atoms held where r²SCAN left them after a search in PBEsol, and corrected for its size", "program": "VASP 6.6.1, with our DFT code for the band gap and the permittivities, and pydefect 0.10.1 for the correction", "known_error": "This sort of defect wasn't checked systematically, but donors' levels deeper than 0.1 eV were 0.4 eV from measured ones on average, and anion vacancies' 0.2 eV."}, "notes": ["Only its likeliest places were calculated, so a lower one may have been missed. Only the nearest neighbours are listed, so longer bonds may be left out.", "In our tests on nine oxides of Zn, Cd or main-group metals, DD-RSH-CAM's gap was always wider than the measured one, by 0.7 eV on average. So this gap may be too wide, and levels may lie nearer one edge or both than is given.", "The remaining notes are on the crystal's structure and ground state.", "The gap in r²SCAN is typically 20 to 30% too narrow, by our tests."], "caution": "Some of these results are doubtful; see the notes after them.", "structure": {"cell": {"a": 8.386}, "sites": [["Mg", "24d", 0, 0.25, 0.25], ["Ge", "4a", 0, 0, 0], ["O", "8c", 0.25, 0.25, 0.25], ["O", "24e", 0.2274, 0, 0]], "relaxed_in": "r²SCAN", "starting_structure": "a calculated one from the Alexandria database"}, "values": {"host_band_gap_eV": 8.28, "stable_charges": [4, 2, 0], "further_charges_may_be_stable": true, "transition_levels": [{"charges": "+4/+2", "above_valence_band_eV": 5.01, "below_conduction_band_eV": 3.26}, {"charges": "+2/0", "above_valence_band_eV": 6.83, "below_conduction_band_eV": 1.45}]}, "ground_state": {"method": "r²SCAN", "program": "our DFT code", "energy_above_hull_meV_per_atom": 11, "magnetic_order": "none"}, "notes_on_the_results": {"notes": ["Charges from +4 to 0 were calculated, in a supercell of 90 atoms whose images lie 10.3 Å apart. There, at one mean-value k-point, away from Γ, VASP relaxed 19 defect structures with PBEsol, and then, with r²SCAN, the best at each charge that the defect held. A relaxation stops, often at its first step in the second functional, once it is predicted to gain under 4 meV more in the first or 8 meV in the second, and that gain is counted. One that runs out of steps may have up to 50 meV left. The size correction (after Kumagai and Oba) uses a static permittivity of 8.7.", "VASP then ran DD-RSH-CAM on five of the defect's structures and on the perfect cell, with the atoms held. Those are the states that were stable in r²SCAN or might become so, and the hybrid hasn't tested any other charge. The valence-band top is the perfect cell's highest level, moved by r²SCAN's step from its k-point to the true top, and the gap of 8.3 eV is DD-RSH-CAM's by our DFT code. DD-RSH-CAM's share of exact exchange falls from 100% at short range to 33% at long range, which is the inverse of the crystal's electronic permittivity, and is half way between at 0.3 Å.", "As the Fermi level rises through the gap, the defect's charge goes from +4 to +2, then 0. (+4/+2) lies 5.01 eV above the valence-band top and 3.26 eV below the conduction-band bottom. It takes more than one electron at once (negative U), and there the charge +3 lies 1.47 eV higher. (+2/0) lies 6.83 eV above the valence-band top and 1.45 eV below the conduction-band bottom. It takes more than one electron at once (negative U), and there the charge +1 lies 0.12 eV higher. No negative state was found to be stable in the gap.", "Counting from the valence-band top, the study from r²SCAN's energies, in HSE06's gap of 6.2 eV, has (+4/+2) at 3.29 eV; (+2/0) at 5.24 eV. That puts (+4/+2) 2.89 eV and (+2/0) 0.94 eV below HSE06's conduction-band bottom.", "At a charge of +2, it has 6 O at 2.21 to 2.26 Å. At a charge of 0, it has 1 O at 1.80 Å. At a charge of +4, it has 6 O at 1.93 Å.", "At a charge of 0, DD-RSH-CAM leaves a force of 1.5 eV/Å, net of any in the perfect cell, on an atom, so that state might gain up to some tenths of an eV by relaxing.", "No run was made at a negative charge, since the search stops where PBEsol shows no level of the defect's own for more electrons, so such a state isn't ruled out."]}, "run_times": {"this_property": ["Our DFT code, r²SCAN DFPT permittivity and Born charges with their ground state (15 atoms, 4×4×4 k-mesh, further k-points of its own for the field's response): 17 s on 4 vCPUs (Intel Xeon).", "Our DFT code, RPA@r²SCAN dielectric matrix at one q-point with its ground state (15 atoms, 4 k-points, 1,324 empty bands, 150 eV screening cutoff): 11 s on 16 vCPUs (AMD EPYC).", "Our DFT code, DD-RSH-CAM single point (15 atoms, 4×4×4 k-mesh): 14 s on 16 vCPUs (AMD EPYC).", "Our DFT code, DD-RSH-CAM's screened stand-in single point with band energies (15 atoms, 4×4×4 k-mesh, bands at 1 k-point): 19 s on 16 vCPUs (AMD EPYC).", "Our DFT code, r²SCAN single point (15 atoms, 4×4×4 k-mesh): 4 s on 4 vCPUs (AMD EPYC).", "Our DFT code, HSE06 single point with band energies (15 atoms, 4×4×4 k-mesh, bands at 1 k-point): 19 s on 16 vCPUs (AMD EPYC).", "Our DFT code, r²SCAN single point with band energies (15 atoms, 5×5×5 k-mesh, bands at 4 k-points): 4 s on 4 vCPUs (AMD EPYC).", "Our DFT code, r²SCAN DFPT Γ-point phonons, permittivity and Born charges with their ground state (15 atoms, 4×4×4 k-mesh, further k-points of its own for the field's response): 16 s on 16 vCPUs (AMD EPYC).", "pydefect, finite-size charge corrections, 23 runs: 2 to 3 s each on 4 vCPUs (AMD EPYC), summing to 64 s.", "Its runs, timed or not, include those on the perfect crystal, and the semilocal search for the defect's structures."]}}